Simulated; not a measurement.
{"material": "amorphous SiO₂/largely crystalline HfO₂ with an oxide layer of 50% Dy and 50% Zr, at 10.9×10¹⁴ cations/cm²", "family": "thinner and thicker dipole layers between amorphous silica and largely crystalline hafnia", "design": {"dopant": "Dy", "codopant": "Zr", "share": 50, "cations": 12}, "added_cations_1e14_per_cm2": {"Dy": 5.44, "Zr": 5.44}, "method": "Learned potentials made this structure. NEP89 quenched the two films, and PET-MAD relaxed them, and then, with every mass set to 25 u, melted the middle of the stack at 5000 K, held it at 3200 K for 4.5 ps, cooled it to 1400 K in 9 ps and then to 100 K, and relaxed it. r²SCAN in our DFT code at 500 eV (PAW, Γ point, dipole correction) then relaxed it for up to 12 steps, towards 0.12 eV/Å. Atoms tagged 0 stayed where the potentials put them, and those tagged 2 moved as one body. The undoped stacks' and crystalline oxides' values were calculated beforehand in our DFT code, with the same PAW files. A threshold shift is the vacuum step of a blank, which is the same stack with a layer of HfO₂, less this stack's. The learned potential is poor for open 4f shells, so it melted Y in place of Dy, and only the DFT relaxation tells the two apart. There Dy is trivalent, with its 4f electrons held in the core, so their levels are left out of the gap. The blank's layer has as many cations as this one. What HSE06 adds to the blank is taken from a blank with eight. No cell was tested for whether bonds still join the silica to the hafnia.", "check_against_measurements": "At this dose the method failed its check. With La, Al and Y, mean shifts from the blank were 0.37 V off, where predicting no shift gives 0.29, though the three came out in the measured order. From the stack with no layer, which wasn't the check's zero, they were 0.20 V off. The measured values were interpolated or scaled from other doses, and the other elements and quantities are unchecked at this one. Measured with Dy alone, in other stacks: about −0.25 V from a 1 nm cap, of which an unknown share reached the interface (Van Elshocht et al., Journal of Vacuum Science and Technology B 27, 209, 2009). No measured shift was compared for Zr.", "limits": "There is no silicon channel, gate metal or fixed charge, and the layer was put at the interface by hand. The potentials have no explicit long-range electrostatics. PET-MAD's energies favour large dipoles more than r²SCAN's do, so it probably exaggerates differences between layers. The slab's free faces can set its gap. The melt's height is fixed by an assumed volume for each oxide, which the added thickness mostly repeats.", "note": "This is one small glass. Its step scatters from glass to glass by 0.6 to 1.2 V, depending on the layer, so only the mean of many is a prediction. A state's shares are as our DFT code divides it among the atoms, and another division would give other shares.", "caution": "Some of these results are doubtful; see the notes after them.", "zero_of_the_shifts": "The blank only adds HfO₂ to HfO₂, which should shift nothing, yet its vacuum step lies 0.41 ± 0.05 V from that of the stack with no layer, for an unknown cause. So the zero of these shifts is unsure by about that much, and those from the blank were mostly more negative than the measured ones. This layer's mean shift is negative from the blank and positive from the stack with no layer, so the calculation doesn't show which way it moves a threshold.", "threshold_shift_of_all_cells_V": {"mean": -0.297, "standard_error": 0.068, "cells": 128, "mean_from_the_stack_with_no_layer": 0.113}, "r2SCAN": {"vacuum_step_hafnia_less_silica_eV": -0.596, "slab_gap_eV": 4.264, "highest_filled_state_shares": {"O": 0.95, "Si": 0.0, "Hf": 0.04, "Zr": 0.0, "Dy": 0.0}, "lowest_empty_state_shares": {"O": 0.39, "Si": 0.0, "Hf": 0.6, "Zr": 0.0, "Dy": 0.0}, "threshold_shift_V": -1.654, "largest_force_left_eV_per_angstrom": 0.104, "dopants": {"Dy": {"effective_coordination_number": 5.59, "oxygen_bond_angstrom": 2.282, "share_of_its_oxygens_on_Si": 0.33, "share_of_its_oxygens_on_Hf": 0.41}, "Zr": {"effective_coordination_number": 5.22, "oxygen_bond_angstrom": 2.075, "share_of_its_oxygens_on_Si": 0.17, "share_of_its_oxygens_on_Hf": 0.5}}, "Si_O_Si_bridges": 44, "oxygens_on_one_Si": 8, "O_O_bonds": 0}, "structure_from_the_learned_potentials": {"cell_angstrom": [10.5, 10.5, 30.0], "elements": "O O O O O Si Si Si Si O Si Si O O O O O O O O Si Si O O Si Si O O O O Si O O Si Si O O Si O O Si Si Si Si O Si O O O O O O Si Si O O O Si O O O O O Si O O O O O Si O O Hf O Hf Hf Hf Hf O O O O O O O O O O O Hf O O O O O O O O O O O O O O Hf Hf Hf O O O O O Hf Hf Hf O O O O O Hf Hf Hf Hf Hf Hf O Hf O Hf Hf O O O O O Hf Hf O O Hf O O O Zr O O Dy O O O O Zr O O Dy O Zr Zr O O O Dy O O O Dy Dy O O Zr Dy Zr O O O O", "tags": "011010011110010011100101011000111100001111111011100001110000000000111001221111211121211221222121121212211212212121211212122122221122111121222112111111111111111111111111111111111", "positions_angstrom": [[1.5, 6.109, 8.498], [9.623, 1.526, 12.011], [9.198, 8.955, 12.541], [9.453, 1.032, 5.171], [0.301, 7.073, 12.684], [4.208, 8.184, 6.176], [9.647, 2.476, 5.966], [8.964, 4.758, 13.973], [10.334, 8.183, 11.615], [3.317, 9.29, 9.932], [8.238, 4.514, 9.333], [3.072, 6.487, 8.365], [7.533, 4.379, 7.868], [10.036, 3.83, 13.081], [8.498, 3.562, 5.553], [2.8, 2.696, 7.49], [2.444, 1.589, 9.919], [1.681, 2.43, 12.313], [3.279, 7.853, 12.118], [9.347, 2.106, 7.529], [7.524, 4.675, 6.281], [0.186, 2.347, 12.992], [7.769, 8.031, 7.61], [4.34, 2.13, 11.905], [6.704, 9.218, 7.64], [10.48, 6.612, 8.816], [10.057, 5.73, 14.695], [3.265, 4.152, 5.406], [8.193, 6.123, 5.897], [9.105, 8.671, 5.37], [2.812, 1.562, 11.517], [6.082, 4.046, 12.711], [9.046, 0.572, 9.698], [5.708, 1.143, 11.955], [9.963, 10.041, 5.683], [0.976, 9.902, 5.163], [5.645, 8.907, 6.455], [2.952, 1.328, 8.355], [6.071, 0.62, 13.422], [0.114, 1.499, 14.357], [6.737, 5.308, 12.002], [2.646, 9.169, 11.414], [8.62, 1.745, 10.731], [3.988, 6.459, 11.532], [9.612, 5.293, 9.07], [2.338, 2.895, 5.934], [7.147, 1.655, 11.38], [3.65, 6.454, 9.925], [7.268, 5.15, 10.451], [3.351, 7.867, 7.529], [0.69, 3.065, 5.802], [9.98, 10.101, 7.305], [4.397, 5.188, 6.044], [4.737, 9.985, 9.592], [5.836, 9.01, 8.981], [5.596, 6.504, 11.857], [5.934, 4.643, 5.841], [2.359, 10.478, 5.778], [3.961, 5.355, 7.612], [3.424, 9.337, 5.356], [2.252, 0.192, 7.41], [2.692, 1.472, 5.184], [4.458, 0.77, 8.619], [8.807, 7.499, 6.503], [10.143, 7.243, 7.366], [4.354, 6.725, 5.429], [2.899, 0.085, 12.18], [8.76, 3.123, 9.979], [5.356, 10.417, 10.999], [9.003, 0.622, 8.086], [7.481, 0.161, 7.657], [10.115, 7.562, 10.097], [3.969, 5.07, 24.408], [5.119, 3.319, 24.833], [8.222, 8.486, 20.752], [5.665, 3.352, 19.42], [0.352, 6.776, 19.475], [0.204, 10.128, 19.001], [10.369, 3.329, 24.837], [1.66, 10.44, 20.794], [4.292, 4.869, 18.935], [9.485, 5.246, 18.983], [2.677, 3.326, 24.784], [4.781, 9.044, 15.243], [5.44, 5.07, 23.019], [0.937, 6.599, 17.386], [6.761, 6.865, 21.141], [5.439, 8.572, 23.016], [10.366, 10.328, 24.832], [5.653, 10.389, 19.556], [7.924, 10.326, 24.782], [7.966, 8.576, 22.825], [5.44, 1.573, 23.014], [9.423, 10.129, 20.789], [2.674, 10.323, 24.779], [9.341, 3.42, 20.793], [4.49, 1.591, 19.197], [2.718, 1.578, 22.824], [1.612, 3.179, 21.018], [2.717, 8.577, 22.82], [2.701, 6.996, 15.304], [5.116, 10.322, 24.829], [5.114, 6.82, 24.832], [9.374, 6.812, 20.984], [5.416, 6.891, 19.196], [1.305, 10.328, 23.306], [3.075, 1.601, 20.77], [7.968, 5.074, 22.827], [10.365, 6.825, 24.833], [4.174, 10.384, 21.1], [7.922, 6.829, 24.782], [6.885, 10.281, 21.204], [6.558, 3.322, 23.307], [8.569, 1.504, 20.818], [1.308, 3.329, 23.308], [7.221, 1.507, 19.343], [6.83, 5.233, 19.179], [7.969, 1.578, 22.826], [9.064, 10.454, 17.609], [7.926, 3.326, 24.784], [3.002, 4.995, 20.722], [3.967, 8.571, 24.405], [9.217, 8.575, 24.41], [8.164, 5.127, 20.718], [6.554, 6.822, 23.308], [9.22, 5.075, 24.411], [2.673, 6.827, 24.775], [3.972, 1.572, 24.408], [1.556, 6.877, 21.182], [0.182, 3.47, 19.111], [6.556, 10.324, 23.307], [0.189, 8.577, 23.02], [4.166, 3.352, 21.003], [6.817, 3.421, 21.14], [1.699, 3.0, 17.749], [3.98, 1.66, 15.346], [9.221, 1.578, 24.411], [2.983, 8.661, 20.676], [0.19, 1.581, 23.02], [2.718, 5.072, 22.822], [1.303, 6.826, 23.304], [1.615, 8.456, 19.097], [4.031, 6.783, 20.716], [0.188, 5.076, 23.018], [7.914, 1.72, 17.33], [6.24, 10.429, 17.386], [1.591, 5.094, 19.28], [2.676, 4.998, 17.161], [1.055, 9.199, 11.298], [7.391, 1.311, 15.443], [1.452, 10.332, 17.299], [4.786, 5.169, 15.535], [4.778, 7.121, 15.888], [3.344, 5.274, 12.459], [4.459, 8.788, 19.245], [1.663, 5.77, 13.851], [8.038, 9.17, 15.121], [1.832, 8.209, 16.799], [9.471, 7.733, 14.509], [0.482, 8.585, 15.295], [6.952, 8.593, 19.175], [9.516, 8.329, 18.876], [1.798, 1.76, 16.016], [9.328, 3.139, 17.52], [8.05, 4.121, 15.085], [8.739, 7.098, 16.406], [4.394, 3.689, 14.057], [8.429, 0.33, 13.816], [8.078, 5.733, 12.93], [3.704, 7.075, 17.582], [5.483, 0.35, 15.497], [7.992, 5.023, 17.119], [7.954, 8.711, 17.28], [6.316, 7.088, 17.224], [10.241, 1.53, 19.465], [2.271, 3.955, 15.071], [6.509, 3.218, 17.538]]}, "structure_after_r2SCAN": {"cell_angstrom": [10.5, 10.5, 30.0], "elements": "O O O O O Si Si Si Si O Si Si O O O O O O O O Si Si O O Si Si O O O O Si O O Si Si O O Si O O Si Si Si Si O Si O O O O O O Si Si O O O Si O O O O O Si O O O O O Si O O Hf O Hf Hf Hf Hf O O O O O O O O O O O Hf O O O O O O O O O O O O O O Hf Hf Hf O O O O O Hf Hf Hf O O O O O Hf Hf Hf Hf Hf Hf O Hf O Hf Hf O O O O O Hf Hf O O Hf O O O Zr O O Dy O O O O Zr O O Dy O Zr Zr O O O Dy O O O Dy Dy O O Zr Dy Zr O O O O", "tags": "011010011110010011100101011000111100001111111011100001110000000000111001221111211121211221222121121212211212212121211212122122221122111121222112111111111111111111111111111111111", "positions_angstrom": [[1.5, 6.109, 8.498], [9.582, 1.681, 11.931], [9.145, 9.117, 12.354], [9.453, 1.032, 5.171], [0.231, 7.2, 12.513], [4.208, 8.184, 6.176], [9.647, 2.476, 5.966], [8.984, 4.93, 13.779], [10.282, 8.337, 11.473], [3.304, 9.32, 9.905], [8.237, 4.6, 9.309], [3.072, 6.487, 8.365], [7.533, 4.379, 7.868], [10.061, 4.035, 12.86], [8.498, 3.562, 5.553], [2.8, 2.696, 7.49], [2.391, 1.597, 9.876], [1.67, 2.541, 12.212], [3.205, 7.913, 12.069], [9.347, 2.106, 7.529], [7.524, 4.675, 6.281], [0.165, 2.533, 12.861], [7.769, 8.031, 7.61], [4.326, 2.2, 11.757], [6.704, 9.218, 7.64], [10.493, 6.65, 8.806], [10.049, 5.887, 14.549], [3.265, 4.152, 5.406], [8.193, 6.123, 5.897], [9.105, 8.671, 5.37], [2.792, 1.633, 11.46], [6.091, 4.175, 12.55], [9.056, 0.616, 9.688], [5.69, 1.23, 11.819], [9.963, 10.041, 5.683], [0.976, 9.902, 5.163], [5.645, 8.907, 6.455], [2.952, 1.328, 8.355], [6.123, 0.762, 13.272], [0.078, 1.737, 14.246], [6.727, 5.465, 11.894], [2.607, 9.257, 11.374], [8.59, 1.833, 10.647], [3.986, 6.561, 11.478], [9.625, 5.345, 9.074], [2.338, 2.895, 5.934], [7.07, 1.758, 11.144], [3.679, 6.52, 9.883], [7.233, 5.301, 10.342], [3.351, 7.867, 7.529], [0.69, 3.065, 5.802], [9.98, 10.101, 7.305], [4.397, 5.188, 6.044], [4.737, 9.982, 9.58], [5.835, 9.001, 8.976], [5.586, 6.67, 11.813], [5.934, 4.643, 5.841], [2.359, 10.478, 5.778], [3.961, 5.355, 7.612], [3.424, 9.337, 5.356], [2.252, 0.192, 7.41], [2.692, 1.472, 5.184], [4.458, 0.77, 8.619], [8.807, 7.499, 6.503], [10.143, 7.243, 7.366], [4.354, 6.725, 5.429], [2.868, 0.166, 12.151], [8.765, 3.217, 9.933], [5.341, 10.414, 10.988], [9.003, 0.622, 8.086], [7.481, 0.161, 7.657], [10.086, 7.688, 9.979], [4.023, 5.396, 24.031], [5.173, 3.645, 24.456], [8.289, 8.793, 20.404], [5.721, 3.659, 19.063], [0.412, 7.09, 19.128], [0.256, 10.43, 18.663], [10.422, 3.654, 24.46], [1.712, 10.753, 20.408], [4.358, 5.184, 18.597], [9.557, 5.549, 18.651], [2.73, 3.652, 24.406], [4.583, 9.36, 15.084], [5.493, 5.396, 22.642], [1.011, 6.9, 17.054], [6.82, 7.172, 20.773], [5.492, 8.898, 22.639], [10.419, 10.654, 24.454], [5.703, 10.703, 19.215], [7.977, 10.652, 24.405], [8.019, 8.902, 22.448], [5.494, 1.899, 22.637], [9.487, 10.436, 20.441], [2.728, 10.649, 24.402], [9.4, 3.729, 20.46], [4.555, 1.902, 18.821], [2.772, 1.904, 22.447], [1.661, 3.504, 20.662], [2.77, 8.903, 22.442], [2.73, 7.2, 15.008], [5.17, 10.648, 24.452], [5.167, 7.146, 24.454], [9.436, 7.121, 20.642], [5.471, 7.199, 18.847], [1.358, 10.654, 22.929], [3.123, 1.919, 20.384], [8.021, 5.4, 22.45], [10.418, 7.151, 24.456], [4.22, 10.718, 20.736], [7.976, 7.155, 24.405], [6.952, 10.597, 20.839], [6.611, 3.648, 22.93], [8.639, 1.808, 20.467], [1.361, 3.655, 22.931], [7.288, 1.818, 19.0], [6.9, 5.543, 18.807], [8.023, 1.904, 22.449], [9.12, 10.75, 17.253], [7.98, 3.652, 24.406], [3.077, 5.308, 20.365], [4.02, 8.897, 24.028], [9.271, 8.901, 24.033], [8.224, 5.44, 20.358], [6.607, 7.148, 22.93], [9.274, 5.401, 24.034], [2.726, 7.153, 24.398], [4.026, 1.898, 24.03], [1.619, 7.214, 20.813], [0.262, 3.779, 18.82], [6.609, 10.65, 22.93], [0.242, 8.903, 22.643], [4.218, 3.65, 20.64], [6.872, 3.75, 20.769], [1.816, 3.258, 17.538], [3.994, 1.934, 15.118], [9.274, 1.903, 24.034], [3.039, 8.975, 20.306], [0.244, 1.907, 22.643], [2.772, 5.398, 22.445], [1.356, 7.152, 22.926], [1.675, 8.763, 18.729], [4.09, 7.1, 20.358], [0.242, 5.402, 22.641], [8.001, 2.045, 17.018], [6.293, 10.687, 17.109], [1.658, 5.416, 18.945], [2.737, 5.3, 16.868], [1.028, 9.327, 11.181], [7.402, 1.546, 15.196], [1.508, 10.615, 16.965], [4.763, 5.407, 15.312], [4.804, 7.389, 15.568], [3.354, 5.343, 12.336], [4.513, 9.098, 18.896], [1.653, 5.949, 13.657], [7.963, 9.311, 14.871], [1.91, 8.514, 16.467], [9.469, 7.905, 14.306], [0.488, 8.829, 14.986], [6.995, 8.882, 18.849], [9.572, 8.644, 18.552], [1.831, 2.044, 15.798], [9.426, 3.444, 17.198], [8.064, 4.251, 14.853], [8.807, 7.354, 16.199], [4.384, 3.883, 13.902], [8.474, 0.508, 13.701], [8.071, 5.92, 12.778], [3.76, 7.366, 17.258], [5.463, 0.596, 15.289], [8.088, 5.301, 16.831], [7.994, 9.001, 17.001], [6.349, 7.404, 16.87], [10.297, 1.832, 19.112], [2.26, 4.172, 14.858], [6.575, 3.508, 17.202]]}, "notes_on_the_results": {"known_limit": "Where our DFT code holds a lanthanide's 4f shell in the core, it uses pslibrary's PAW files with an added f projector. That projector was set by agreement with VASP, so a repeat in VASP isn't wholly independent. "}, "run_times": ["melt and quench of 2 cells with the learned potential PET-MAD, 64 runs (177 atoms): 2,281 to 5,021 s each on 4 vCPUs (AMD EPYC, Intel Xeon).", "r²SCAN relaxation in our DFT code, 128 runs (177 atoms): 111 to 1,542 s each on 16 vCPUs (AMD EPYC, Intel Xeon).", "HSE06 single point in our DFT code, 4 runs (177 atoms): 526 to 774 s each on 16 vCPUs (AMD EPYC)."]}